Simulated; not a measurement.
{"formula": "Ba3CdTa2O9", "space_group": "P-3m1", "property": "point defect", "of": {"defect": "La on Ba's site", "site": ["Ba", "2d", "1/3", "2/3", 0.3369]}, "method": {"name": "DD-RSH-CAM supercell at one k-point, with the atoms held where r²SCAN left them after a search in PBEsol, and corrected for its size", "program": "VASP 6.6.1, with our DFT code for the band gap and the permittivities, and pydefect 0.10.1 for the correction", "known_error": "Seventeen donors' levels were 0.19 eV from measured ones on average, but the six deeper than 0.1 eV were 0.4 off and the worst 1.7."}, "notes": ["Charges from +1 to −1 were calculated, in a supercell of 90 atoms whose images lie 10.2 Å apart. There, at one mean-value k-point, away from Γ, VASP relaxed eleven defect structures with PBEsol, and then, with r²SCAN, the best at each charge that the defect held. A relaxation stops, often at its first step in the second functional, once it is predicted to gain under 4 meV more in the first or 8 meV in the second, and that gain is counted. One that runs out of steps may have up to 50 meV left. The size correction (after Kumagai and Oba) uses a static permittivity of 32 to 52 by axis. Of two sites it is on the one that is lowest at a charge of +1, by 0.01 eV in PBEsol. Its other charges were started only there, and on another site its levels may differ.", "Only the nearest neighbours are listed, so longer bonds may be left out.", "The remaining notes are on the crystal's structure and ground state.", "In a wide-gap oxide of Ti, V, Nb, Ta, Mo or W, the gap in r²SCAN is typically 0 to 15% below the measured edge of absorption, by our tests.", "With spin–orbit coupling a gap in r²SCAN is usually too narrow, so it needn't be nearer the real one than the gap without."], "caution": "Some of these results are doubtful; see the notes after them.", "values": {"host_band_gap_eV": 6.29, "stable_charges": null, "transition_levels": [{"charges": "+1/0", "above_valence_band_eV": null, "below_conduction_band_eV": null}]}, "structure": {"cell": {"a": 5.885, "c": 7.273}, "sites": [["Ba", "1a", 0, 0, 0], ["Ba", "2d", "1/3", "2/3", 0.3369], ["Cd", "1b", 0, 0, 0.5], ["Ta", "2d", "1/3", "2/3", 0.832], ["O", "3e", 0.5, 0, 0], ["O", "6i", 0.1767, 0.8233, 0.6864]], "relaxed_in": "r²SCAN", "starting_structure": "a calculated one from the Materials Project"}, "ground_state": {"method": "r²SCAN", "program": "our DFT code", "energy_above_hull_meV_per_atom": 0, "magnetic_order": "none"}, "notes_on_the_results": {"notes": ["VASP then ran DD-RSH-CAM on three of the defect's structures and on the perfect cell, with the atoms held. Those are the states that were stable in r²SCAN or might become so, with any other spin that lay lowest in PBEsol but that neither of the two could hold, and the hybrid hasn't tested any other charge. The valence-band top is the perfect cell's highest level, moved by r²SCAN's step from its k-point to the true top, and the gap of 6.3 eV is DD-RSH-CAM's by our DFT code. These values leave out spin–orbit coupling, which narrows the ground state's gap by 0.14 eV. DD-RSH-CAM's share of exact exchange falls from 100% at short range to 23% at long range, which is the inverse of the crystal's electronic permittivity, and is half way between at 0.3 Å. Where a band edge is made of d levels whose shell isn't full, DD-RSH-CAM's gap can be far too wide: by 1 to 3 eV in the monoxides from MnO to NiO (Liu et al., 2020, J. Phys.: Condens. Matter 32, 015502). In our tests it is 0.7 eV too wide in TiO₂, whose shell is empty, and in LiCoO₂, whose cobalt has no moment, it is 6.5 eV where HSE06 gives 4.2.", "The study in r²SCAN has these doubts. At a charge of 0 the electron settles on La, whose empty 4f levels r²SCAN puts too low, so that charge's energy and levels aren't settled. The hybrid ran only on its structures, so a level beside a charge of 0 isn't settled here either.", "As the Fermi level rises through the gap, the defect's charge seems to go from +1 to 0. (+1/0) isn't settled, and came out 5.71 eV above the valence-band top and 0.57 eV below the conduction-band bottom. No negative state was found to be stable in the gap (but no starting structure put a second electron into the first one's distortion).", "Counting from the valence-band top, the study from r²SCAN's energies, in HSE06's gap of 5.1 eV, has (+1/0) at 4.39 eV. That puts (+1/0) 0.70 eV below HSE06's conduction-band bottom. That study's energy at a charge of 0 isn't plain r²SCAN's, whose self-interaction tends to spread a carrier. The trapped electron's energy is taken from its orbital, as calculated in the same structure without that carrier. Not all of that study's levels are settled.", "At a charge of +1, it has 10 O at 2.52 to 3.15 Å, where Ba had 12 O at 2.95 to 3.00 Å (of which 2 O are now 3.23 Å away). At a charge of 0, with one unpaired electron and 63% of the atoms' spin on four Ta, it has 10 O at 2.51 to 3.18 Å, where Ba had 12 O at 2.95 to 3.00 Å (of which 2 O are now 3.23 to 3.27 Å away).", "With self-interaction taken out, the study in r²SCAN traps an electron 0.70 eV from the conduction-band bottom, at a charge of 0. Methods can differ by half an eV or more on such a carrier, even on one structure.", "Where La has a partly filled d or f shell, its levels are less sure, since its structures and spins come from semilocal functionals, and a hybrid too can misplace such a shell. At a charge of −1 the extra electrons spread widely from each of the search's usual starting structures that settled in PBEsol, whose conduction band lies too low. So four distorted starting structures were relaxed again at a k-point where that band lies 0.16 eV higher. None gave a settled structure with those electrons localised in the gap. A DX centre isn't ruled out."]}, "run_times": {"this_property": ["Our DFT code, r²SCAN DFPT permittivity and Born charges with their ground state (15 atoms, 4×4×4 k-mesh, further k-points of its own for the field's response): 13 s on 16 vCPUs (AMD EPYC).", "Our DFT code, RPA@r²SCAN dielectric matrix at one q-point with its ground state (15 atoms, 9 k-points, 910 empty bands, 150 eV screening cutoff): 22 s on 16 vCPUs (Intel Xeon).", "Our DFT code, DD-RSH-CAM single point (15 atoms, 36 k-points): 20 s on 16 vCPUs (Intel Xeon).", "Our DFT code, DD-RSH-CAM's screened stand-in single point with band energies (15 atoms, 36 k-points, bands at 3 k-points): 44 s on 16 vCPUs (Intel Xeon).", "Our DFT code, r²SCAN single point (15 atoms, 4×4×4 k-mesh): 4 s on 4 vCPUs (AMD EPYC 9R45).", "Our DFT code, HSE06 single point with band energies (15 atoms, 36 k-points, bands at 3 k-points): 76 s on 16 vCPUs (Intel Xeon).", "Our DFT code, r²SCAN single point with band energies (15 atoms, 100 k-points, bands at 4 k-points): 16 s on 4 vCPUs (Intel Xeon).", "Our DFT code, r²SCAN DFPT Γ-point phonons, permittivity and Born charges with their ground state (15 atoms, 4×4×4 k-mesh, further k-points of its own for the field's response): 34 s on 16 vCPUs (AMD EPYC).", "pydefect, finite-size charge corrections, 19 runs: 1 to 4 s each on 4 vCPUs, summing to 49 s.", "Its runs, timed or not, include those on the perfect crystal, and the semilocal search for the defect's structures."]}}